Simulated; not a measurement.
{"formula": "Y4CuTe2Se", "space_group": "P2/m", "property": "electric field gradients and quadrupole couplings", "method": {"name": "r²SCAN+rVV10", "program": "dft", "known_error": "In our tests on 74 crystals, 83 quadrupole couplings of various elements lay typically 10% from the measured ones, and within 25% four times in five, though small ones can be far off."}, "notes": ["The gradients are for atoms at rest. Vzz is the tensor's principal value of largest size. A coupling is the size of eQVzz/h, for the isotope's tabulated quadrupole moment Q (Stone, IAEA, INDC(NDS)-0833, 2021). A site's number counts its element's sites in the structure's order.", "Spin–orbit coupling is left out, which can move the gradients at and beside Te. In our tests it moved some heavy elements' by next to nothing, and Bi's in Bi₂Se₃ by over half."], "caution": "Some of these results are doubtful; see the notes after them.", "structure": {"cell": {"a": 7.359, "b": 4.076, "c": 7.387, "beta": 108.15}, "sites": [["Y", "2m", 0.2498, 0, 0.7775], ["Y", "2n", 0.2284, 0.5, 0.217], ["Cu", "1a", 0, 0, 0], ["Te", "1f", 0, 0.5, 0.5], ["Te", "1g", 0.5, 0, 0.5], ["Se", "1e", 0.5, 0.5, 0]], "relaxed_in": "r²SCAN+rVV10", "starting_structure": "a calculated one from the Alexandria database"}, "values": {"sites": {"Y1": {"Vzz_1e21_V_per_m2": -3.49, "asymmetry": 0.37}, "Y2": {"Vzz_1e21_V_per_m2": -1.76, "asymmetry": 0.85}, "Cu": {"Vzz_1e21_V_per_m2": -4.41, "asymmetry": 0.8, "Vzz_axis": "at 71° to its shortest bond (to Y)", "isotope": "63Cu", "quadrupole_coupling_size_MHz": 23.5, "highest_NQR_line_MHz": 12.9}, "Te1": {"Vzz_1e21_V_per_m2": 4.6, "asymmetry": 0.22}, "Te2": {"Vzz_1e21_V_per_m2": 5.84, "asymmetry": 0.67}, "Se": {"Vzz_1e21_V_per_m2": -1.78, "asymmetry": 0.44}}}, "ground_state": {"method": "r²SCAN+rVV10", "program": "dft", "energy_above_hull_meV_per_atom": 31, "magnetic_order": "none"}, "notes_on_the_results": {"notes": ["By Löwdin's projections, Cu's d orbitals hold 9.66 electrons, and dxy + dx²−y² − (dxz + dyz)/2 − dz² is +0.01, with z along the axis of Vzz. These counts move charge from anions to cations, so they compare only between sites with like neighbours, and to about 0.03 electron. A positive imbalance makes Vzz more positive, but uneven p orbitals, which aren't counted, often outweigh it.", "At Y1, Y2, Te1, Te2 and Se, a coarser mesh of k-points may change the gradient by up to a quarter, or by 0.04 × 10²¹ V/m² where it is small.", "Where the asymmetry is near 1, Vzz's sign and axis say little."]}, "run_times": {"this_property": ["r²SCAN+rVV10 single point with electric field gradients, 2 runs (8 atoms): 24 s (936 k-points) and 41 s (1,760 k-points) on 16 vCPUs (AMD EPYC).", "r²SCAN+rVV10 single point (8 atoms, 420 k-points): 18 s on 16 vCPUs (AMD EPYC).", "Together these used 22 vCPU-minutes."]}}